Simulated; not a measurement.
{"formula": "YGaO3", "space_group": "Pnma", "property": "Seebeck coefficient against doping and temperature", "of": {"carriers": "electrons"}, "method": {"name": "Boltzmann equation at a constant relaxation time, on HSE06's bands with spin–orbit coupling, as our own script fitted them to its levels and r²SCAN's", "program": "The DFT code and BoltzTraP2 26.3.1", "known_error": "In our only tests with gaps over 1 eV in r²SCAN, on three oxides and TiCoSb, whose gaps reach 2.2 eV, it fell short of all 14 measured coefficients, typically by a third."}, "notes": ["BoltzTraP2 interpolated the bands from 117 k-points that symmetry leaves distinct, and misses further points near the edges by about 4 meV.", "Each mass is that of one parabolic band with as many electrons and the same conductivity or Seebeck coefficient.", "The values without an axis are for grains of all orientations side by side.", "While one sign of carrier conducts, the coefficient depends on how the relaxation time changes with energy, and not on its length. The second set of values has scattering in proportion to the density of states, which in doped crystals missed measurements by more, nearly always falling short, and sometimes had the wrong sign.", "The highest power factor is sought among the dopings of 10¹⁷ to 10²¹ per cm³ that give the coefficient the carriers' own sign, and leave the Fermi level within 0.5 eV of the gap.", "Doping only moves the Fermi level in the static crystal's bands, which is crude at 10²¹ per cm³. Phonon drag and polarons are left out, and whether the crystal can be so doped or so heated isn't calculated.", "The remaining notes are on the crystal's structure and ground state.", "The gap in r²SCAN is typically 20 to 30% too narrow, by our tests."], "caution": "Some of these results are doubtful; see the notes after them.", "structure": {"cell": {"a": 5.535, "b": 7.547, "c": 5.256}, "sites": [["Y", "4c", 0.0671, 0.25, 0.4821], ["Ga", "4a", 0, 0, 0], ["O", "4c", 0.4651, 0.25, 0.6057], ["O", "8d", 0.197, 0.5543, 0.6952]], "relaxed_in": "r²SCAN", "starting_structure": "a calculated one from the Materials Cloud three-dimensional crystals database, as copied in the data set Massive Atomic Diversity"}, "values": {"net_doping_per_cm3": [1e+18, 1e+19, 1e+20, 1e+21], "seebeck_coefficient_microvolt_per_K": {"300 K": [-389, -200, -62, null], "600 K": [-480, -285, -115, null], "900 K": [-534, -337, -156, null]}, "seebeck_coefficient_with_scattering_by_density_of_states_microvolt_per_K": {"300 K": [-340, -157, -39, null], "600 K": [-430, -237, -78, null], "900 K": [-482, -287, -112, null]}, "seebeck_coefficient_by_axis_microvolt_per_K": {"a": {"300 K": [-390, -200, -62, null], "600 K": [-480, -286, -115, null], "900 K": [-535, -338, -157, null]}, "b": {"300 K": [-389, -199, -62, null], "600 K": [-479, -284, -113, null], "900 K": [-532, -336, -154, null]}, "c": {"300 K": [-389, -200, -62, null], "600 K": [-480, -285, -115, null], "900 K": [-534, -338, -156, null]}}, "conductivity_over_relaxation_time_1e18_per_ohm_m_s": {"300 K": [0.062, 0.62, 5.9, null], "600 K": [0.06, 0.6, 5.8, null], "900 K": [0.059, 0.58, 5.6, null]}, "conductivity_over_relaxation_time_by_axis_1e18_per_ohm_m_s": {"a": {"300 K": [0.07, 0.69, 6.6, null], "600 K": [0.068, 0.67, 6.5, null], "900 K": [0.066, 0.66, 6.4, null]}, "b": {"300 K": [0.057, 0.56, 5.3, null], "600 K": [0.055, 0.54, 5.2, null], "900 K": [0.053, 0.52, 5.0, null]}, "c": {"300 K": [0.061, 0.6, 5.7, null], "600 K": [0.059, 0.58, 5.6, null], "900 K": [0.057, 0.57, 5.5, null]}}, "fermi_level_above_the_conduction_band_bottom_eV": {"300 K": [-0.05, 0.02, 0.17, null], "600 K": [-0.16, -0.03, 0.15, null], "900 K": [-0.29, -0.1, 0.13, null]}, "conductivity_mass_in_electron_masses": {"300 K": [0.45, 0.46, 0.48, null], "600 K": [0.47, 0.47, 0.49, null], "900 K": [0.48, 0.48, 0.5, null]}, "seebeck_mass_in_electron_masses": {"300 K": [0.44, 0.45, 0.46, null], "600 K": [0.45, 0.45, 0.46, null], "900 K": [0.46, 0.46, 0.46, null]}, "highest_power_factor_over_relaxation_time_1e10_W_per_m_K2_s": {"300 K": 2.8, "600 K": 7.7, "900 K": 14}, "doping_at_that_power_factor_per_cm3": {"300 K": 3e+19, "600 K": 8e+19, "900 K": 1e+20}, "seebeck_coefficient_at_that_power_factor_microvolt_per_K": {"300 K": -129, "600 K": -131, "900 K": -135}, "gap_of_these_bands_eV": 5.81}, "ground_state": {"method": "r²SCAN", "program": "dft", "energy_above_hull_meV_per_atom": 31, "magnetic_order": "none"}, "notes_on_the_results": {"notes": ["The bands are r²SCAN's, corrected by a fit to HSE06's own levels at 40 k-points. Near the edges the fit misses a point that is left out of it by about 6 meV, on average.", "The bands have a gap of 5.81 eV, against a gap of 4.80 eV in r²SCAN with spin–orbit coupling.", "Within 0.3 eV of their bottom, the conduction bands have minima at Γ (one valley).", "A null Seebeck coefficient at one doping is where the Fermi level would lie over 0.5 eV beyond the gap, which wasn't calculated."]}, "run_times": {"this_property": ["r²SCAN+SOC single point with band energies, 5 runs (20 atoms, 54 k-points): from 35 s (bands at 5 k-points) to 2.1 min (bands at 66 k-points) on 16 vCPUs (AMD EPYC), summing to 5.8 min.", "Gaussian-process model of a hybrid's correction to the bands, 3 runs: 1 to 2 s each on 4 vCPUs (AMD EPYC), summing to 5 s.", "HSE06+SOC single point with band energies, 3 runs (20 atoms, 24 k-points, light settings): from 8.4 min (bands at 9 k-points) to 10 min (bands at 12 k-points) on 32 vCPUs (AMD EPYC), summing to 28 min.", "BoltzTraP2, band interpolation and Boltzmann transport (20 atoms, 17 bands, 117 irreducible k-points): 6 s on 4 vCPUs (AMD EPYC).", "BoltzTraP2, band interpolation and search for valleys (20 atoms, 17 bands, 117 irreducible k-points): 3 s on 4 vCPUs (AMD EPYC).", "Together these used 17 vCPU-hours."]}}